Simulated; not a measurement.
{"formula": "ScMoSi", "space_group": "Pnma", "property": "electric field gradients and quadrupole couplings", "method": {"name": "r²SCAN", "program": "dft", "known_error": "In our tests on 74 crystals, 83 quadrupole couplings of various elements lay typically 10% from the measured ones, and within 25% four times in five, though small ones can be far off."}, "notes": ["The gradients are for atoms at rest. Vzz is the tensor's principal value of largest size. A coupling is the size of eQVzz/h, for the isotope's tabulated quadrupole moment Q (Stone, IAEA, INDC(NDS)-0833, 2021)."], "caution": "Some of these results are doubtful; see the notes after them.", "structure": {"cell": {"a": 7.044, "b": 3.514, "c": 8.182}, "sites": [["Sc", "4c", 0.0442, 0.25, 0.1656], ["Mo", "4c", 0.1253, 0.25, 0.5588], ["Si", "4c", 0.2571, 0.25, 0.8627]], "relaxed_in": "r²SCAN", "starting_structure": "a calculated one from the Open Quantum Materials Database"}, "values": {"sites": {"Sc": {"Vzz_1e21_V_per_m2": 1.23, "asymmetry": 0.44, "Vzz_axis": "at 42° to its shortest bond (to Si)", "isotope": "45Sc", "quadrupole_coupling_size_MHz": 6.54, "highest_NQR_line_MHz": 1.37}, "Mo": {"Vzz_1e21_V_per_m2": 5.27, "asymmetry": 0.45, "isotope": "95Mo", "quadrupole_coupling_size_MHz": 2.8, "highest_NQR_line_MHz": 0.81}, "Si": {"Vzz_1e21_V_per_m2": -2.05, "asymmetry": 0.14}}}, "ground_state": {"method": "r²SCAN", "program": "dft", "energy_above_hull_meV_per_atom": 0, "magnetic_order": "none"}, "notes_on_the_results": {"notes": ["At Mo and Si, a coarser mesh of k-points may change the gradient by up to a quarter, or by 0.04 × 10²¹ V/m² where it is small."]}, "run_times": {"this_property": ["r²SCAN single point with electric field gradients (12 atoms, 924 k-points): 12 s on 16 vCPUs (AMD EPYC).", "r²SCAN single point with electric field gradients (12 atoms, 400 k-points): 27 s on 4 vCPUs (AMD EPYC).", "Together these used 5.0 vCPU-minutes."]}}